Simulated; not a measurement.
{"formula": "MnAsO4·H2O", "space_group": "C2/c", "property": "altermagnetism and spin splitting", "method": {"name": "r²SCAN+U (U = 1.7 eV on Mn)", "program": "dft", "known_error": "Its classing of a given order agreed with a second analysis for all 137 antiferromagnets in our tests, so it is as sure as the calculated order and structure."}, "notes": ["These values belong to the calculated collinear order, which may well not be the real one, and another order would have others.", "The remaining notes are on the crystal's structure and ground state.", "In our tests on oxides, the gap in r²SCAN with a U missed measured ones by 0.5 eV on average, and was about as often too wide as too narrow.", "r²SCAN+U can choose the wrong magnetic order, or give one to a crystal that really has none."], "structure": {"cell": {"a": 6.995, "b": 7.906, "c": 7.485, "beta": 111.78}, "sites": [["Mn", "4c", 0.25, 0.25, 0], ["H", "8f", 0.0827, 0.0324, 0.7004], ["As", "4e", 0, 0.4303, 0.25], ["O", "4e", 0, 0.8932, 0.25], ["O", "8f", 0.0278, 0.3089, 0.077], ["O", "8f", 0.2154, 0.4505, 0.8462]], "relaxed_in": "r²SCAN+U (U = 1.7 eV on Mn)", "starting_structure": "a calculated one from the Materials Project"}, "values": {"is_altermagnet": false, "largest_spin_moment_within_a_sphere_μB": 3.34, "best_other_order_less_best_altermagnet_meV_per_magnetic_atom": -2.4}, "ground_state": {"method": "r²SCAN+U", "program": "dft", "energy_above_hull_meV_per_atom": 0, "magnetic_order": "antiferromagnetic"}, "notes_on_the_results": {"notes": ["In the calculated order, spins are opposed in all of the Mn–Mn pairs at 4.06 Å and in all at 5.28 Å. The real crystal's pattern can be another.", "It isn't an altermagnet, since a translation takes one spin's atoms to the other's, which makes the two spins' bands the same at every k-point. Of the orders that were searched, the best altermagnet lies 2.4 meV per Mn higher. That compares the best order of each sort on the structure and k-points of the search's rougher runs, and so leaves out what each gains by relaxing."]}}